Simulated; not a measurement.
{"material": "an amorphous solid of 34.0% Si, 66.0% Te by atoms", "nominal_atomic_percent": {"Si": 34.0, "Te": 66.0}, "how_its_cells_were_made": "A learned potential (a NEP) cooled 6 melts of about 100 atoms (starting temperature 1200 K) at 0.7 K/ps, under 0.3 GPa, and another, PET-MAD, annealed them. VASP, in r²SCAN+rVV10 without spin, then relaxed each glass's atoms and volume at 0 K. The melts were cooled under a load, which was chosen to bring six trial glasses near their measured densities. So fast a quench leaves more disorder than a real glass has, and the composition may really crystallise or unmix.", "cell": "Number 6 of 6. One cell's values scatter about the glass's.", "atoms_in_the_cell": {"Si": 34, "Te": 66}, "structure": {"method": "A learned potential's quench, last relaxed in r²SCAN+rVV10 by our DFT code.", "cubic_cell_side_angstrom": 15.196, "positions_angstrom": {"Si": [[10.76, 4.08, 0.83], [4.49, 4.42, 13.75], [14.3, 12.9, 10.67], [4.98, 5.12, 10.74], [7.73, 11.99, 12.77], [13.58, 5.59, 12.03], [8.64, 14.37, 6.67], [11.98, 2.12, 13.14], [7.73, 10.94, 14.84], [5.54, 11.68, 11.9], [10.76, 15.11, 4.39], [11.15, 13.43, 13.06], [2.82, 4.82, 2.06], [3.67, 14.2, 2.49], [10.87, 7.85, 6.67], [3.31, 2.5, 1.63], [2.44, 10.96, 4.3], [14.4, 2.36, 10.35], [0.09, 10.75, 2.08], [7.5, 6.86, 4.84], [9.9, 10.6, 0.58], [1.36, 14.56, 2.37], [15.0, 9.11, 11.43], [0.61, 14.7, 10.36], [4.18, 12.5, 4.0], [8.83, 13.97, 13.3], [7.01, 4.81, 7.92], [6.84, 7.12, 8.29], [14.04, 9.73, 8.09], [7.67, 12.12, 9.41], [6.6, 12.53, 0.94], [7.01, 14.35, 10.03], [10.55, 5.75, 9.37], [0.58, 5.74, 4.26]], "Te": [[2.23, 9.36, 2.38], [9.27, 7.96, 8.78], [11.9, 2.09, 10.63], [14.31, 7.69, 4.76], [0.39, 5.32, 1.77], [12.62, 15.11, 14.24], [12.71, 2.79, 1.85], [2.59, 13.17, 9.82], [11.09, 6.11, 11.84], [15.15, 11.42, 12.56], [8.34, 14.43, 0.57], [0.68, 1.28, 12.13], [2.81, 4.79, 11.92], [6.73, 4.88, 1.47], [3.17, 5.83, 4.35], [10.22, 11.33, 3.03], [12.22, 5.88, 7.43], [13.83, 3.78, 13.84], [11.83, 13.27, 10.57], [4.3, 13.29, 0.23], [8.37, 11.89, 7.03], [1.81, 8.69, 10.07], [1.9, 2.3, 4.98], [11.84, 2.17, 4.39], [14.77, 4.82, 9.91], [6.37, 11.46, 3.23], [5.37, 7.58, 10.24], [0.58, 8.04, 7.31], [6.06, 8.35, 6.29], [9.07, 3.93, 2.65], [3.92, 6.22, 0.24], [0.26, 12.95, 0.76], [2.95, 10.5, 6.77], [9.75, 2.86, 14.05], [13.55, 9.24, 1.36], [4.86, 3.74, 8.65], [4.87, 2.22, 14.85], [11.9, 11.29, 14.36], [4.26, 13.04, 6.43], [0.63, 14.98, 4.76], [14.72, 7.46, 13.34], [6.42, 7.41, 2.65], [0.04, 11.75, 4.45], [12.84, 9.02, 10.14], [15.04, 0.93, 8.38], [6.67, 8.75, 14.19], [8.23, 14.98, 4.28], [8.84, 3.87, 9.38], [5.48, 10.91, 9.49], [15.04, 3.95, 5.87], [11.7, 6.36, 0.14], [12.1, 10.06, 6.47], [4.76, 14.15, 11.46], [6.84, 0.48, 7.91], [11.08, 14.95, 6.93], [9.47, 8.03, 0.73], [4.69, 1.18, 3.32], [9.17, 10.9, 11.05], [11.95, 13.48, 2.87], [15.01, 12.12, 8.33], [6.69, 4.6, 12.53], [7.24, 4.4, 5.48], [9.82, 7.76, 4.41], [1.12, 1.43, 0.97], [4.28, 10.09, 13.35], [8.33, 0.61, 11.6]]}}, "density": {"method": "The volume that VASP's r²SCAN+rVV10 gave after the learned potential's quench.", "known_error": "It was about 4% under the measured density in 32 chalcogenide glasses and films.", "g_per_cm3": 4.44}, "thermal_conductivity": {"method": "Calculated by the harmonic theory of Allen and Feldman, in r²SCAN+rVV10 without spin, by our plane-wave PAW DFT code. That relaxed the cell's atoms again at its volume, to 0.003 eV/Å, and found its force constants by perturbation theory, at 300 eV and Γ. They were interpolated to 4×4×4 wavevectors, with the long-ranged forces of the Born charges. A mode's diffusivity sums its couplings to the others by the heat flux, and we gave that sum's delta function a Gaussian's standard deviation of 0.34 meV, which is four spacings of the lower half of the modes. The modes have Bose–Einstein statistics, and the structure is frozen at every temperature. Anharmonicity, the long free paths of sound waves, any electrons' heat and a film's interfaces are left out.", "known_error": "It usually reads low, and it failed its check on changes. For about 35 chalcogenide glasses and films at room temperature, it gave a median of about 0.75 of the measured value, and 0.6 to 1.15 for eight in ten. Most bulk selenides read about 0.7, as did Ge₂Sb₂Te₅, the best-measured film, while one laboratory's films and two Te-rich glasses mostly read high. It followed the changes among bulk Ge–Ga–Se glasses, but among like tellurides it did worse than assuming none. Other temperatures are unchecked, and many such glasses soften or crystallise below 600 K.", "at_300_k_w_per_m_k": 0.128, "along_x_y_and_z_at_300_k_w_per_m_k": [0.113, 0.133, 0.139], "by_temperature_w_per_m_k": {"100 K": 0.114, "150 K": 0.121, "200 K": 0.125, "250 K": 0.127, "300 K": 0.128, "400 K": 0.13, "500 K": 0.13, "600 K": 0.131}}, "dielectric_response": {"method": "Perturbation theory in r²SCAN+rVV10 by our DFT code, on one shifted k-point, with the ions' part from the harmonic modes at Γ. One soft mode can dominate that part in a cell.", "known_error": "These weren't checked against measurements, and defect levels in a quenched cell's gap can inflate them. In 99 chalcogenide cells the electronic constant was a median 6% above that of a method in VASP, and the static one 9%. In this cell, the program warned that the k-points may be too few for this response.", "electronic_dielectric_constant": 9.64, "static_dielectric_constant": 13.3, "mean_born_charges_e": {"Si": 1.65, "Te": -0.85}}, "run_times": ["r²SCAN+rVV10 relaxation, perturbation theory with a field and Allen–Feldman sums in our DFT code (100 atoms): 1,196 s on 16 vCPUs (AMD EPYC)."]}